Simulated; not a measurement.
{"formula": "Hf3Zr2Sb2", "space_group": "C2/m", "property": "Mössbauer parameters", "of": {"nucleus": "121Sb"}, "method": {"name": "r²SCAN", "program": "dft", "known_error": "In our tests its isomer shifts missed 16 measured ones by 0.5 mm/s on average, and its quadrupole couplings missed 83 measured ones of various elements, three of them Sb's, by 10% in the median."}, "notes": ["The parameters are for atoms at rest. Velocities are for the γ ray of 37.13 keV. The coupling is eQVzz, for the ground level's tabulated quadrupole moment Q of −543 mb (Stone, IAEA, INDC(NDS)-0833, 2021).", "The isomer shift is against InSb, from the density at the nucleus by a straight line that is fitted to the measured shifts of 16 sites. In our tests that line put InSb itself at +0.47 mm/s, and not at zero. How well it ranks similar crystals hasn't been tested.", "Spin–orbit coupling is left out, which can move the gradients at and beside Hf and Sb. In our tests it moved some heavy elements' by next to nothing, and Bi's in Bi₂Se₃ by over half."], "values": {"sites": {"Sb": {"isomer_shift_mm_per_s": 2.19, "quadrupole_coupling_mm_per_s": -3.6, "Vzz_1e21_V_per_m2": 8.2, "asymmetry": 0.47, "Vzz_axis": "at 80° to its shortest bond (to Hf)"}}}, "structure": {"cell": {"a": 10.831, "b": 4.001, "c": 7.638, "beta": 106.48}, "sites": [["Hf", "2a", 0, 0, 0], ["Hf", "4i", 0.1248, 0, 0.4481], ["Zr", "4i", 0.393, 0, 0.2432], ["Sb", "4i", 0.323, 0, 0.809]], "relaxed_in": "r²SCAN", "starting_structure": "a calculated one from the Alexandria database"}, "ground_state": {"method": "r²SCAN", "program": "dft", "energy_above_hull_meV_per_atom": 95, "magnetic_order": "none"}, "notes_on_the_results": {"notes": ["By Löwdin's projections, Sb's valence shell holds 1.45 s and 3.72 p electrons, of which the p orbital along the axis of Vzz holds 1.22 electrons, and the two across it 1.25 each on average. These counts move charge from anions to cations, so they compare only between sites with like neighbours, and to about 0.03 electron. In our tests an imbalance of under 0.2 electron followed the gradient poorly. In a few test crystals an s electron was worth about −19 mm/s of shift, and a p electron +1."]}, "run_times": {"this_property": ["r²SCAN single point with electric field gradients, 2 runs (7 atoms): 14 s (1,280 k-points) and 40 s (2,800 k-points) on 16 vCPUs (AMD EPYC).", "r²SCAN single point (7 atoms, 576 k-points): 14 s on 16 vCPUs (AMD EPYC).", "Together these used 18 vCPU-minutes."]}}